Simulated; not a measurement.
{"formula": "Pb3Mn3(TeO6)(PO4)2", "space_group": "P321", "property": "Bader charges", "method": {"name": "r²SCAN+U (U = 1.7 eV on Mn), with Bader's analysis of the density", "program": "our DFT code", "known_error": "In our tests on over 100 crystals, our DFT code's and VASP's mean charges of an element differed by 0.01 e in the median, and by about 0.3 e at most, in perchlorates, where our DFT code's match a calculation with all the electrons."}, "notes": ["Sites are numbered by element in the order of the structure's list, and are given only where an element's atoms differ by 0.05 e or more.", "A Bader charge is not an oxidation state: in a salt it's usually smaller, and in an alloy it also counts how the atoms share the space.", "Our own script averages the atoms' charges, and gives any maximum of the density on a bond between two like atoms of a non-metal or metalloid to those atoms.", "The values leave out spin–orbit coupling.", "The remaining notes are on the crystal's structure and ground state.", "In our tests on oxides, the gap in r²SCAN with a U missed measured ones by 0.5 eV on average, and was about as often too wide as too narrow.", "With spin–orbit coupling a gap in r²SCAN+U is usually too narrow, so it needn't be nearer the real one than the gap without.", "r²SCAN+U can choose the wrong magnetic order, or give one to a crystal that really has none."], "caution": "The crystal's structure or ground state is in some doubt; see the notes after the results.", "structure": {"cell": {"a": 8.538, "c": 5.342}, "sites": [["Pb", "3e", 0.3981, 0, 0], ["Mn", "3f", 0.7471, 0, 0.5], ["P", "2d", "1/3", "2/3", 0.439], ["Te", "1a", 0, 0, 0], ["O", "2d", "1/3", "2/3", 0.7243], ["O", "6g", 0.0874, 0.2125, 0.7933], ["O", "6g", 0.2121, 0.7379, 0.329]], "relaxed_in": "r²SCAN+U (U = 1.7 eV on Mn)", "starting_structure": "a calculated one from the Materials Project"}, "values": {"mean_charges_e": {"Pb": 1.48, "Mn": 1.54, "P": 3.85, "Te": 3.43, "O": -1.44}, "charges_of_unlike_sites_e": {"O1": -1.56, "O2": -1.29, "O3": -1.56}, "mean_basin_volumes_Å3": {"Pb": 23.9, "Mn": 11.8, "P": 2.9, "Te": 8.4, "O": 15.4}}, "ground_state": {"method": "r²SCAN+U", "program": "our DFT code", "energy_above_hull_meV_per_atom": 5, "magnetic_order": "ferrimagnetic", "kind_of_order_is_decided_in_this_method": false}, "notes_on_the_results": {"notes": ["The remaining notes are on the crystal's structure and ground state.", "The magnetic order is undecided, since the lowest states are too close to rank with confidence.", "The gap depends on the order: in r²SCAN+U and on the same k-points, another state, with opposed spins and no net moment, has a gap that is 0.08 eV wider."]}, "run_times": {"this_property": ["Our DFT code, r²SCAN+U single point with Bader charges (23 atoms, 144 k-points, spin-polarised): 1.8 min on 16 vCPUs (AMD EPYC)."]}}